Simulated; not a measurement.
{"formula": "HgTe", "space_group": "Fm-3m", "property": "phonon-limited electrical resistivity", "method": {"name": "An attempt at harmonic phonons and their coupling to the electrons by linear response in r²SCAN, without spin–orbit coupling", "program": "dft", "known_error": "In our tests, several metals that have been made had an imaginary phonon in PBEsol, and of the 48 that didn't, three had one in r²SCAN."}, "notes": ["The second relaxation and the linear response have no dispersion forces.", "The remaining notes are on the crystal's structure and ground state.", "A real form can lie above another if it is made at high pressure or temperature. DFT can also misrank two forms, as r²SCAN puts rutile above anatase, and hcp Co above bcc."], "structure": {"cell": {"a": 6.045}, "sites": [["Hg", "4a", 0, 0, 0], ["Te", "4b", 0.5, 0.5, 0.5]], "relaxed_in": "r²SCAN+rVV10", "starting_structure": "a calculated one from the Materials Project"}, "values": {"resistivity_300K_microohm_cm": null}, "ground_state": {"method": "r²SCAN+rVV10", "program": "dft", "energy_above_hull_meV_per_atom": 94, "magnetic_order": "none"}, "notes_on_the_results": {"notes": ["No value is given. In r²SCAN it has an imaginary harmonic phonon, of 4.4i meV at q = (0.33, 0.33, 0.33) in the reciprocal axes of the cell that is given. The crystal may distort, or be held by its atoms' own motion, or the functional may be wrong. A mode this small can also come from too few k-points. Over the two modes of that frequency, Te has 98% of the atoms' mean square displacement. Of the mean square motion between Te and its nearest neighbours (Hg), 33% is along the bonds and the rest across them. The run stops at the first phonon past about 2.5i meV, so any that it hadn't reached may be more strongly imaginary. For the linear response, the crystal was first relaxed again in r²SCAN, where its volume is 2.3% larger. Spin–orbit coupling is left out, which may matter with Hg.", "The remaining notes are on the crystal's structure and ground state.", "The crystal lies 94 meV per atom above another structure of this formula, a measured one (COD 1537778) in space group F-43m."]}, "run_times": {"this_property": ["r²SCAN single point (2 atoms, 6×6×6 k-mesh): 5 s on 4 vCPUs (AMD EPYC).", "r²SCAN relaxation, 2 runs (2 atoms): 9 s (12×12×12 k-mesh, 5 steps) and 9 s (16×16×16 k-mesh, 3 steps) on 4 vCPUs (AMD EPYC).", "r²SCAN DFPT electron–phonon coupling with its ground state, Boltzmann resistivity and Eliashberg equations, stopped early after an imaginary phonon (2 atoms, 9×9×9 k-mesh, 3×3×3 q-mesh): 68 s on 16 vCPUs (AMD EPYC).", "Together these used 20 vCPU-minutes."]}}